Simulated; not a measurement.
{"formula": "MgTe", "space_group": "P6_3/m", "property": "effective masses", "method": {"name": "r²SCAN+rVV10 without spin–orbit coupling or phonons, as the bare bands' conductivity masses, averaged over each edge's carriers at 300 K", "program": "The DFT code and BoltzTraP2 26.3.1", "known_error": "In our tests against HSE06 with spin–orbit coupling, r²SCAN's mean masses were 8% off for the electrons of 12 semiconductors and 13% off for the holes of nine, which were mostly too light."}, "notes": ["A carrier's mass is the harmonic mean over directions.", "The distance to the next band is the least at one k-point, among the states within 0.1 eV of the edge.", "Spin–orbit coupling on its heavy atoms can change the masses markedly.", "The remaining notes are on the crystal's structure and ground state.", "The gap in r²SCAN+rVV10 is typically 20 to 30% too narrow, by our tests.", "With spin–orbit coupling a gap in r²SCAN+rVV10 is usually too narrow, so it needn't be nearer the real one than the gap without."], "caution": "The crystal's structure or ground state is in some doubt; see the notes after the results.", "structure": {"cell": {"a": 10.948, "c": 4.629}, "sites": [["Mg", "6h", 0.0685, 0.4217, 0.25], ["Te", "6h", 0.0918, 0.6903, 0.25]], "relaxed_in": "r²SCAN+rVV10", "starting_structure": "a calculated one from the Alexandria database"}, "values": {"electron_mass_mₑ": 0.28, "electron_masses_by_direction_mₑ": {"in the ab plane": 0.31, "along c": 0.23}, "electron_density_of_states_mass_mₑ": 0.27, "effective_density_of_conduction_states_at_300_K_per_cm3": 3.6e+18, "conduction_bottom_at": "Γ", "distance_to_the_next_conduction_band_eV": 0.05, "hole_mass_mₑ": 1.3, "hole_masses_by_direction_mₑ": {"in the ab plane": 3.8, "along c": 0.54}, "hole_density_of_states_mass_mₑ": 1.8, "effective_density_of_valence_states_at_300_K_per_cm3": 6e+19, "valence_top_at": "Γ", "distance_to_the_next_valence_band_eV": 0.0}, "ground_state": {"method": "r²SCAN+rVV10", "program": "dft", "energy_above_hull_meV_per_atom": 101, "magnetic_order": "none"}, "notes_on_the_results": {"notes": ["The remaining notes are on the crystal's structure and ground state.", "The crystal lies 101 meV per atom above another structure of this formula, a measured one (COD 1538744) in space group P6_3mc."]}, "run_times": {"this_property": ["r²SCAN+rVV10 single point with band energies, 6 runs (12 atoms, 45 k-points): from 9 s (bands at 78 k-points) to 46 s (bands at 320 k-points) on 16 vCPUs, summing to 2.0 min.", "BoltzTraP2, band interpolation and Boltzmann transport (12 atoms, 8 bands, 284 irreducible k-points): 9 s on 4 vCPUs (Intel Xeon).", "Together these used 32 vCPU-minutes."]}}